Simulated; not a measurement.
{"formula": "AgPu(SO4)2", "space_group": "C2/m", "property": "magnetic ground state among collinear orders", "method": {"name": "r²SCAN+U (U = 1 eV on Pu)", "program": "dft", "known_error": "Our tests don't give its error for the magnetic order of a compound of Np or Pu, and it can choose the wrong order, or give one to a crystal that really has none."}, "notes": ["The moments are spins alone, and a site's is that within a sphere whose radius is about 0.4 of its atom's shortest bond.", "The values with spin–orbit coupling rest on a further run, with no atom moved and the spins started along c. All the others leave it out. A small change in an actinide's spin doesn't show that the coupling matters little.", "The moments on plutonium are the spins alone, without the orbital moment, which opposes the spin and is usually as large or larger. The real moments on plutonium, and their order, may be quite different, or they may vanish. With five 5f electrons plutonium's real moment is about 1 μB at most, and with six it is zero, so a larger spin here doesn't mean a larger real moment.", "With spin–orbit coupling a gap in r²SCAN+U is usually too narrow, so it needn't be nearer the real one than the gap without."], "caution": "Some of these results are doubtful; see the notes after them.", "structure": {"cell": {"a": 7.994, "b": 5.387, "c": 8.001, "beta": 91.51}, "sites": [["Ag", "2a", 0, 0, 0], ["Pu", "2c", 0, 0, 0.5], ["S", "4i", 0.3838, 0, 0.2541], ["O", "4i", 0.2836, 0, 0.1018], ["O", "4i", 0.2842, 0, 0.4114], ["O", "8j", 0.0077, 0.2747, 0.7356]], "relaxed_in": "r²SCAN+U (U = 1 eV on Pu)", "starting_structure": "a calculated one from the Alexandria database"}, "values": {"magnetic_order": "ferromagnetic", "kind_of_order_is_decided_in_this_method": false, "net_moment_μB_per_formula_unit": 5.0, "magnetisation_T": 0.34, "site_moments_μB": {"Pu": 4.5}, "with_spin_orbit": {"sizes_of_spin_moments_μB": {"Pu": 4.36}, "net_spin_moment_μB_per_formula_unit": 4.87}, "without_it_on_the_same_k_points": {"sizes_of_spin_moments_μB": {"Pu": 4.5}, "net_spin_moment_μB_per_formula_unit": 5.0}, "list_of_orders": [{"order": "spins opposed in half of the Pu–Pu pairs at 4.82 Å and none at 8.00 Å", "energy_meV_per_magnetic_atom": 0.0}, {"order": "parallel spins", "energy_meV_per_magnetic_atom": 0}, {"order": "spins opposed in none of the Pu–Pu pairs at 4.82 Å and all at 8.00 Å", "energy_meV_per_magnetic_atom": 0.0}, {"order": "spins opposed in half of the Pu–Pu pairs at 4.82 Å and all at 8.00 Å", "energy_meV_per_magnetic_atom": 0.0}, {"order": "spins opposed in all of the Pu–Pu pairs at 4.82 Å and all at 8.00 Å", "energy_meV_per_magnetic_atom": 0.3}]}, "ground_state": {"method": "r²SCAN+U", "program": "dft", "energy_above_hull_meV_per_atom": 13}, "notes_on_the_results": {"notes": ["By their coarse meshes of k-points, the list's energies can be several meV off.", "The lowest orders that were compared lie within 1 meV per magnetic atom of each other, so in this method the crystal would order only below about 10 K, if at all, unless other pairs of spins couple more strongly.", "The crystal's relaxation moved far from the starting structure.", "The crystal's relaxation began in space group P-3m1 with 12 atoms in the primitive cell, and didn't keep that symmetry.", "The magnetic order is undecided, since the lowest states are too close to rank with confidence. One of them has opposed spins and no net moment, and the values are for another.", "This is the lowest state found from ten collinear starts. The list's distances and energies, per Pu, are from rougher runs with fewer k-points, on the structure relaxed from parallel spins. With the full k-points, and relaxed only where that promised a gain, the best other state lies within 0.1 meV per Pu of it. The gap depends on the order: in r²SCAN+U and on the same k-points, another state, with opposed spins and no net moment, has a gap that is 0.06 eV wider. The list leaves out further states, from +0.3 up.", "The electrons with a U may settle in several states, and this is the lowest that a search found in this cell. The orbitals with a U have less symmetry than the starting structure, and the atoms were free to follow. An order of f orbitals can distort a crystal far more here than it really does."]}}